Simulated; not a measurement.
{"material": "La₂Ni₃ on ZnTe(110)", "family": "metallic compounds on III–V and II–VI semiconductors", "design": {"semiconductor": "ZnTe", "face": "(110)", "contact": "La2Ni3"}, "name": "La₂Ni₃ on ZnTe(110)", "semiconductor": "ZnTe", "semiconductor_face": "(110)", "contact": "La2Ni3", "contact_structure": "relaxed from COD 1540869", "contact_space_group": "Cmce", "spin": "none, so any magnetic order is left out", "terminating_element": null, "segregated_element": null, "method": "Periodic cells of alternating semiconductor and contact, each with two interfaces and its own orientation of the contact, which takes the strain. The learned potential PET-MAD chose each cell's endings and arrangement. Our DFT code then relaxed all but the semiconductor's middle in r²SCAN (PAW, 480 eV). A barrier joins r²SCAN's Fermi level to the bulk's HSE06 band edges through the electrostatic potential in that middle, with spin–orbit coupling in the valence edge. It and the interface energy are means of the cell's two interfaces. The interface energy is against the bulk semiconductor and the strained contact, whose strain energy is the learned potential's, at the chemical potentials given, which are in the middle of any range that is left free, and against the pure element for any added atoms. That with no reservoir has each cell at the potentials that favour it least, of those that the two crystals allow. A relaxation has settled once its forces are under 0.12 eV/Å and the next step promises under 0.03 eV, or once they are under 0.35 eV/Å and two steps have gained under 0.03 eV.", "check_against_measurements": {"summary": "This method failed its comparison with measurements on such contacts. Against 47 published barriers of cleanly laid contacts on III–V crystals, nearly all pure metals and two on an antimony-covered face, it was 0.30 eV off (root mean square), and 0.19 eV too low on average. The difference between two contacts on one crystal was 0.22 eV off, which is worse than the 0.17 eV of predicting none, though the difference between two semiconductors under one metal did beat that. These compounds, the ordered alloys and interface energies are unchecked. So these values are this method's, and aren't known to be a real contact's.", "properties": {}}, "notes": ["every interface is clean and at 0 K; the search lets the outer 3 to 4 Å of each crystal mix, which for a reactive metal can take up most or all of the contact, as that may be only 11 Å thick", "the search is short and can miss the lowest arrangement, and the barriers have no image lowering or band bending", "the k-mesh is shifted to leave out the zone's centre, so states at a band's very edge aren't sampled; a negative barrier means that the Fermi level lies in the band, and its size is rough", "VASP supplied the band edges' small steps from the k-mesh to the true extrema, and the spin–orbit shift", "the comparison with measurements above has no II–VI crystal; in a separate one, electron barriers on ZnS, ZnTe and CdTe were nearly 0.4 eV too low"], "caution": "Some of these results are doubtful; see the notes after them.", "electron_barrier_eV": 0.67, "hole_barrier_eV": 1.29, "hse06_band_gap_eV": 1.96, "interface_energy_J_per_m2": -1.26, "interface_energy_with_no_reservoir_J_per_m2": -0.63, "values_are": "means over the cells", "cells_without_a_result": 0, "barrier_standard_error_eV": 0.31, "barrier_standard_error_is": "from the difference between a cell's two interfaces", "chemical_potentials_against_the_elements_eV": {"Zn": -0.57, "Te": -0.57, "La": -0.34, "Ni": -0.23}, "cells": [{"contact_face": "(010)", "contact_strains_percent": [6.8, -5.5], "area_angstrom2": 79.3, "formula": "La26Ni24Te41Zn36", "electron_barrier_eV": 0.67, "hole_barrier_eV": 1.29, "interface_energy_J_per_m2": -1.26, "rough_electron_barriers_at_the_semiconductors_upper_and_lower_faces_from_the_field_in_its_middle_eV": [0.98, 0.36], "depth_of_the_deepest_atom_whose_bonding_differs_from_the_bulks_angstrom": 4.2, "k_mesh": [4, 4, 1], "largest_force_eV_per_angstrom": 0.05, "relaxation_settled": true, "thickest_mixed_layer_angstrom": 5.0, "contact_atoms": 50, "contact_atoms_over_3.6_angstrom_from_the_semiconductors": 23, "structure_from_the_learned_potential": {"lattice_angstrom": [[4.324, 6.115, 0.0], [-8.647, 6.115, 0.0], [1.438, -3.802, 42.588]], "species": ["Ni", "Ni", "Ni", "Ni", "Ni", "Ni", "Ni", "Ni", "La", "La", "La", "La", "Te", "Te", "La", "La", "Te", "Te", "La", "Zn", "Te", "Zn", "La", "Te", "Te", "Te", "Zn", "Zn", "Te", "Te", "Zn", "Zn", "Zn", "Te", "Te", "Te", "Te", "Zn", "Zn", "Zn", "Te", "Te", "Te", "Zn", "Zn", "Zn", "Te", "Te", "Te", "Zn", "Zn", "Zn", "Te", "Te", "Te", "Zn", "Zn", "Zn", "Te", "Te", "Te", "Zn", "Zn", "Zn", "Te", "Te", "Te", "Zn", "Zn", "Zn", "Zn", "Te", "Te", "Zn", "Te", "Zn", "Zn", "Zn", "Te", "Te", "Te", "Zn", "Te", "Te", "La", "Zn", "La", "La", "Te", "Zn", "Zn", "Te", "Te", "La", "Zn", "La", "Zn", "La", "Te", "La", "La", "La", "La", "Ni", "Ni", "Ni", "Ni", "Ni", "Ni", "Ni", "Ni", "Ni", "Ni", "Ni", "Ni", "La", "La", "La", "La", "La", "La", "La", "La", "Ni", "Ni", "Ni", "Ni"], "cartesian_positions_angstrom": [[0.936, 3.927, -18.575], [-3.332, 7.053, -18.255], [-7.563, 5.615, -18.245], [-3.307, 2.491, -17.957], [-1.112, 3.301, -17.278], [-3.338, 4.745, -17.196], [1.032, 1.736, -17.281], [-5.498, 6.292, -17.206], [-5.409, 9.313, -16.941], [-1.841, 9.562, -16.67], [-0.435, 6.049, -16.682], [3.115, 6.699, -16.521], [-3.456, 6.783, -15.554], [0.358, 3.162, -15.055], [-2.773, 3.732, -14.763], [-6.42, 6.746, -14.514], [-4.172, 10.575, -14.228], [0.314, 7.173, -13.669], [1.858, 4.603, -12.479], [-1.648, 3.725, -11.766], [-6.834, 7.661, -11.553], [-0.89, 1.178, -11.345], [0.51, 7.891, -10.451], [-4.401, 4.834, -9.956], [-4.492, 10.754, -9.814], [0.033, 4.76, -9.75], [2.108, 3.068, -9.404], [-2.223, 9.731, -9.262], [-2.127, 1.66, -7.686], [-2.127, 7.658, -7.667], [-4.313, 6.061, -7.593], [4.216, 6.09, -7.554], [0.135, 6.174, -7.44], [-6.518, 7.541, -7.446], [-4.324, 4.586, -5.405], [-4.324, 10.701, -5.405], [0.0, 4.586, -5.405], [-2.162, 9.172, -5.405], [-6.486, 9.172, -5.405], [-2.162, 3.057, -5.405], [-2.162, 7.643, -3.243], [-6.486, 7.643, -3.243], [-2.162, 1.529, -3.243], [-4.324, 6.115, -3.243], [-8.647, 6.115, -3.243], [0.0, 6.115, -3.243], [-4.324, 4.586, -1.081], [-4.324, 10.701, -1.081], [0.0, 4.586, -1.081], [-2.162, 9.172, -1.081], [-6.486, 9.172, -1.081], [-2.162, 3.057, -1.081], [-2.162, 7.643, 1.081], [-6.486, 7.643, 1.081], [-2.162, 1.529, 1.081], [-4.324, 6.115, 1.081], [-8.647, 6.115, 1.081], [0.0, 6.115, 1.081], [-4.324, 4.586, 3.243], [-4.324, 10.701, 3.243], [0.0, 4.586, 3.243], [-2.162, 9.172, 3.243], [-6.486, 9.172, 3.243], [-2.162, 3.057, 3.243], [-2.162, 7.643, 5.405], [-6.486, 7.643, 5.405], [-2.162, 1.529, 5.405], [-4.324, 6.115, 5.405], [-8.647, 6.115, 5.405], [0.0, 6.115, 5.405], [-2.03, 3.155, 7.441], [-4.413, 10.601, 7.476], [-4.278, 4.569, 7.548], [2.051, 2.982, 7.573], [0.079, 4.686, 7.597], [-2.169, 9.174, 7.615], [3.969, 6.138, 9.452], [-4.129, 6.101, 9.64], [-6.582, 7.311, 9.761], [-1.832, 2.145, 9.922], [-2.413, 8.13, 10.116], [-0.754, 4.902, 10.336], [2.75, 4.754, 11.398], [-4.023, 4.652, 11.905], [0.196, 7.321, 12.042], [0.14, 1.953, 12.118], [-2.883, 10.97, 12.457], [-4.867, 7.861, 12.427], [-0.352, 4.459, 13.295], [3.112, 6.544, 13.566], [2.54, 4.112, 14.308], [-2.129, 8.152, 14.374], [-5.934, 6.249, 14.989], [-3.028, 4.915, 15.007], [1.697, 7.606, 15.416], [0.35, 2.33, 15.504], [-4.424, 11.545, 15.582], [-4.514, 8.597, 16.599], [-0.322, 5.271, 16.717], [-1.188, 8.112, 17.9], [2.567, 5.44, 18.15], [-6.596, 5.649, 18.113], [-2.151, 2.862, 18.324], [-1.981, 5.565, 18.699], [0.318, 3.836, 18.776], [-6.276, 8.511, 18.76], [-3.984, 6.997, 18.77], [-4.082, 9.296, 19.515], [0.271, 1.645, 19.748], [-4.042, 4.718, 19.647], [0.157, 6.105, 19.894], [-1.903, 9.977, 20.284], [2.383, 6.977, 20.5], [0.24, 8.483, 20.391], [-4.117, 11.552, 20.402], [-5.818, 6.787, 21.128], [-1.471, 3.851, 21.283], [-2.36, 7.255, 21.113], [2.028, 4.029, 21.179], [-4.488, 4.008, 22.771], [-0.198, 1.135, 22.908], [-3.679, 10.0, 22.815], [0.724, 6.783, 22.902], [-4.021, 7.182, 23.573], [0.357, 4.01, 23.691], [-6.109, 8.648, 23.675], [-1.908, 5.613, 23.618]]}, "structure_relaxed_in_r2scan": {"lattice_angstrom": [[4.324, 6.115, 0.0], [-8.647, 6.115, 0.0], [1.485, -3.733, 42.64]], "species": ["Ni", "Ni", "Ni", "Ni", "Ni", "Ni", "Ni", "Ni", "La", "La", "La", "La", "Te", "Te", "La", "La", "Te", "Te", "La", "Zn", "Te", "Zn", "La", "Te", "Te", "Te", "Zn", "Zn", "Te", "Te", "Zn", "Zn", "Zn", "Te", "Te", "Te", "Te", "Zn", "Zn", "Zn", "Te", "Te", "Te", "Zn", "Zn", "Zn", "Te", "Te", "Te", "Zn", "Zn", "Zn", "Te", "Te", "Te", "Zn", "Zn", "Zn", "Te", "Te", "Te", "Zn", "Zn", "Zn", "Te", "Te", "Te", "Zn", "Zn", "Zn", "Zn", "Te", "Te", "Zn", "Te", "Zn", "Zn", "Zn", "Te", "Te", "Te", "Zn", "Te", "Te", "La", "Zn", "La", "La", "Te", "Zn", "Zn", "Te", "Te", "La", "Zn", "La", "Zn", "La", "Te", "La", "La", "La", "La", "Ni", "Ni", "Ni", "Ni", "Ni", "Ni", "Ni", "Ni", "Ni", "Ni", "Ni", "Ni", "La", "La", "La", "La", "La", "La", "La", "La", "Ni", "Ni", "Ni", "Ni"], "cartesian_positions_angstrom": [[0.949, 3.919, -18.6], [-3.349, 6.99, -18.3], [-7.576, 5.559, -18.213], [-3.313, 2.457, -18.004], [-1.101, 3.298, -17.341], [-3.403, 4.7, -17.226], [1.043, 1.709, -17.348], [-5.471, 6.2, -17.231], [-5.251, 9.227, -16.984], [-1.747, 9.528, -16.62], [-0.482, 6.14, -16.754], [3.086, 6.632, -16.566], [-3.479, 6.709, -15.508], [0.482, 3.258, -15.276], [-2.622, 3.691, -14.718], [-6.487, 6.772, -14.572], [-4.177, 10.556, -14.19], [0.13, 7.267, -13.667], [1.702, 4.64, -12.587], [-1.343, 3.44, -11.838], [-6.897, 7.697, -11.585], [-0.857, 0.959, -11.339], [0.608, 7.921, -10.53], [-4.408, 4.836, -9.976], [-4.497, 10.758, -9.784], [0.006, 4.796, -9.744], [2.058, 3.102, -9.442], [-2.213, 9.765, -9.213], [-2.132, 1.659, -7.647], [-2.15, 7.66, -7.63], [-4.334, 6.051, -7.635], [4.21, 6.098, -7.565], [0.118, 6.189, -7.445], [-6.53, 7.569, -7.462], [-4.324, 4.586, -5.405], [-4.324, 10.701, -5.405], [0.0, 4.586, -5.405], [-2.162, 9.172, -5.405], [-6.486, 9.172, -5.405], [-2.162, 3.057, -5.405], [-2.162, 7.643, -3.243], [-6.486, 7.643, -3.243], [-2.162, 1.529, -3.243], [-4.324, 6.115, -3.243], [-8.647, 6.115, -3.243], [0.0, 6.115, -3.243], [-4.324, 4.586, -1.081], [-4.324, 10.701, -1.081], [0.0, 4.586, -1.081], [-2.162, 9.172, -1.081], [-6.486, 9.172, -1.081], [-2.162, 3.057, -1.081], [-2.162, 7.643, 1.081], [-6.486, 7.643, 1.081], [-2.162, 1.529, 1.081], [-4.324, 6.115, 1.081], [-8.647, 6.115, 1.081], [0.0, 6.115, 1.081], [-4.324, 4.586, 3.243], [-4.324, 10.701, 3.243], [0.0, 4.586, 3.243], [-2.162, 9.172, 3.243], [-6.486, 9.172, 3.243], [-2.162, 3.057, 3.243], [-2.162, 7.643, 5.405], [-6.486, 7.643, 5.405], [-2.162, 1.529, 5.405], [-4.324, 6.115, 5.405], [-8.647, 6.115, 5.405], [0.0, 6.115, 5.405], [-2.017, 3.158, 7.463], [-4.414, 10.637, 7.475], [-4.27, 4.576, 7.537], [2.046, 3.005, 7.575], [0.078, 4.711, 7.59], [-2.182, 9.21, 7.621], [4.02, 6.148, 9.497], [-4.149, 6.158, 9.607], [-6.575, 7.373, 9.722], [-1.815, 2.143, 9.916], [-2.461, 8.192, 10.099], [-0.876, 4.851, 10.351], [2.738, 4.792, 11.43], [-4.034, 4.678, 11.866], [0.146, 7.255, 11.947], [0.292, 1.93, 12.273], [-2.896, 10.96, 12.472], [-4.915, 7.873, 12.455], [-0.286, 4.434, 13.328], [3.112, 6.527, 13.597], [2.54, 4.072, 14.362], [-2.088, 8.116, 14.356], [-5.902, 6.163, 15.046], [-2.999, 4.826, 14.934], [1.718, 7.581, 15.466], [0.411, 2.307, 15.588], [-4.406, 11.494, 15.585], [-4.473, 8.548, 16.598], [-0.385, 5.233, 16.791], [-1.134, 8.117, 17.926], [2.552, 5.41, 18.098], [-6.703, 5.629, 18.158], [-2.135, 2.799, 18.331], [-2.049, 5.57, 18.746], [0.326, 3.822, 18.842], [-6.299, 8.463, 18.767], [-4.054, 6.958, 18.83], [-4.093, 9.287, 19.534], [0.251, 1.63, 19.763], [-4.058, 4.695, 19.677], [0.134, 6.124, 19.834], [-1.914, 9.967, 20.358], [2.377, 6.897, 20.499], [0.199, 8.463, 20.426], [-4.137, 11.54, 20.457], [-5.86, 6.71, 21.187], [-1.515, 3.843, 21.292], [-2.446, 7.303, 21.141], [2.067, 3.958, 21.165], [-4.482, 3.989, 22.839], [-0.249, 1.178, 22.954], [-3.693, 10.086, 22.897], [0.724, 6.754, 22.862], [-3.966, 7.207, 23.602], [0.376, 4.063, 23.673], [-6.094, 8.677, 23.639], [-1.812, 5.628, 23.63]]}}], "notes_on_the_results": {"notes": ["in cell 1 the two interfaces together are rich in the semiconductor's anions, as the search could choose among a face's endings and add atoms; a real contact with fewer to draw on could have another barrier", "in its cell the two crystals have mixed, so the interface isn't abrupt: the barrier there is that of the mixed layer found, and not of the contact's own crystal and face, and the interface energy includes the heat of that reaction, as far as this thin cell and short search let it go", "the search could add or remove atoms at the chemical potentials given, as if from a reservoir, and the interface energy includes what that gained; had the two crystals been their only source, with pure elements left over, the same cells would give −0.63 J/m², or less if those elements reacted in turn", "the calculated gap is 0.2 to 0.4 eV narrower than the measured one"]}, "run_times": ["structure search with the learned potential PET-MAD, 2 runs (127 to 131 atoms): 588 to 686 s each on 16 vCPUs (Intel Xeon).", "r²SCAN relaxation in our DFT code (127 atoms): 416 s on 16 vCPUs (AMD EPYC).", "r²SCAN single point in our DFT code (127 atoms): 592 s on 60 vCPUs (AMD EPYC)."]}